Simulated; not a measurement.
{"formula": "KLiTe", "space_group": "P4/nmm", "property": "orbital make-up of the electronic states", "method": {"name": "r²SCAN+rVV10, with Löwdin's projections of the states", "program": "our DFT code", "known_error": "In our tests on 61 crystals, our DFT code and VASP agreed within 0.05 eV on a centre and 1 point on a share nine times in ten, but another choice of orbitals often changes a share by 10 to 60% of itself, and typically moves a centre by 0.1 eV, or by 0.3 for an early metal's d and 0.7 for a metal's p."}, "notes": ["Our DFT code projects the states on free atoms' orbitals, made orthogonal by Löwdin's method, and our own script averages over energy, so counts and shares are approximate.", "A shell's centre is the mean energy of the middle 80% of its filled states, over all its element's atoms, and its marks are the means around their 10% and 90% points. Its count includes its share of the bonds, so a formally empty shell has one too.", "Energies are from the valence-band top, and states are counted down to −17 eV. A shell may have gaps between its marks, so its centre is a mean and needn't be a level. Weight in a distant band can pull a mark far out, and the centre too.", "The shares of the highest filled and the lowest empty state are means over any states that are degenerate with them. Those within 0.3 eV can differ, since a flatter band nearby can outweigh that state.", "These states are calculated without spin–orbit coupling, which would split Te 5p.", "The remaining notes are on the crystal's structure and ground state.", "The gap in r²SCAN+rVV10 is typically 20 to 30% too narrow, by our tests.", "With spin–orbit coupling a gap in r²SCAN+rVV10 is usually too narrow, so it needn't be nearer the real one than the gap without."], "caution": "Some of these results are doubtful; see the notes after them.", "values": {"filled_shells": {"K 3p": {"electrons_per_atom": 6.0, "centre_eV": -13.68, "lower_mark_eV": -13.7, "upper_mark_eV": -13.6}, "Te 5s": {"electrons_per_atom": 1.8, "centre_eV": -9.46, "lower_mark_eV": -9.7, "upper_mark_eV": -9.4}, "Te 5p": {"electrons_per_atom": 5.3, "centre_eV": -1.04, "lower_mark_eV": -1.9, "upper_mark_eV": -0.3}}, "shares_within_0.3_eV_of_the_valence_band_top_percent": {"Te 5p": 97, "the rest": 3}, "shares_within_0.3_eV_of_the_conduction_band_bottom_percent": {"Te 5s": 28, "Te 5p": 5, "the rest": 67}, "shares_of_the_highest_filled_state_percent": {"Te 5p": 99, "the rest": 1}, "shares_of_the_lowest_empty_state_percent": {"Te 5s": 31, "Te 5p": 1, "the rest": 69}}, "structure": {"origin_choice": 2, "cell": {"a": 4.806, "c": 7.647}, "sites": [["K", "2c", 0.25, 0.25, 0.3355], ["Li", "2a", 0.75, 0.25, 0], ["Te", "2c", 0.25, 0.25, 0.7999]], "relaxed_in": "r²SCAN+rVV10", "starting_structure": "a measured one from the Crystallography Open Database"}, "ground_state": {"method": "r²SCAN+rVV10", "program": "our DFT code", "energy_above_hull_meV_per_atom": 0, "magnetic_order": "none"}, "notes_on_the_results": {"notes": ["The highest energy at which K 3p holds most of the states is −13.57 eV, and the next band begins 3.70 eV above that.", "The rest of the states lies in shells that aren't named, such as most elements' outer s, or in no orbital, as between the atoms. At the conduction-band bottom it is so large that the named shells are a poor description. Most metals' empty p shells aren't projected on, so their neighbours' counts and shares take in part of that weight.", "The remaining notes are on the crystal's structure and ground state.", "Learned potentials relaxed some other structures of this formula and put them higher, and DFT didn't calculate them, so one may still be lower."]}, "run_times": {"this_property": ["Our DFT code, r²SCAN+rVV10 single point with density of states (6 atoms, 100 k-points, 1,152-point k-mesh for the density of states): 8 s on 16 vCPUs (AMD EPYC)."]}}